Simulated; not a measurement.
{"formula": "Ni5Ir3", "space_group": "P4/mmm", "property": "magnetic ground state among collinear orders", "method": {"name": "r²SCAN", "program": "dft", "known_error": "On metals of V to Ni other than oxides and halides in our tests, it told rightly whether a magnet has a net moment or is an antiferromagnet in 82 of 96, made strong magnets' net moments 14% too large on average, and gave moments to 13 of 22 that have no magnetic order. Its competing phases and elements may have used any of our builds. Put on one zero, their energies agreed within 0.13 meV per atom in nine of ten, but about one magnetic run in fifty ended in another state."}, "notes": ["The moments are spins alone, and a site's is that within a sphere whose radius is about 0.4 of its atom's shortest bond.", "A label such as Ni1 counts that element's sites, in the structure's order.", "The values with spin–orbit coupling rest on a further run, with no atom moved and the spins started along c. All the others leave it out.", "Moments that are too large can reverse the polarisation's sign, as they do in iron.", "In our tests r²SCAN made most magnetic metals' net moments too large, a few by over half. A weak moment can be several times too large, and even a large one may not be real."], "caution": "Some of these results are doubtful; see the notes after them.", "values": {"magnetic_order": "ferromagnetic", "kind_of_order_is_decided_in_this_method": true, "net_moment_μB_per_formula_unit": 3.93, "magnetisation_T": 0.47, "site_moments_μB": {"Ni1": 0.79, "Ni2": 0.71, "Ni3": 0.85, "Ir1": -0.05, "Ir2": 0.19}, "spin_polarisation_at_fermi_level_percent": -59, "with_spin_orbit": {"sizes_of_spin_moments_μB": {"Ni": {"from": 0.69, "to": 0.84}, "Ir": {"from": 0.06, "to": 0.19}}, "net_spin_moment_μB_per_formula_unit": 3.89}, "without_it_on_the_same_k_points": {"sizes_of_spin_moments_μB": {"Ni": {"from": 0.72, "to": 0.86}, "Ir": {"from": 0.07, "to": 0.21}}, "net_spin_moment_μB_per_formula_unit": 4.0}, "list_of_orders": [{"order": "parallel spins", "energy_meV_per_magnetic_atom": 0}, {"order": "spins opposed in none of the Ni1–Ni3 pairs at 2.44 Å, none of the Ni3–Ni3 pairs at 3.10 Å and all of the Ni2–Ni2 pairs at 7.39 Å", "energy_meV_per_magnetic_atom": 4.6}, {"order": "spins opposed in half of the Ni1–Ni3 pairs at 2.44 Å, all of the Ni3–Ni3 pairs at 3.10 Å and all of the Ni2–Ni2 pairs at 7.39 Å", "energy_meV_per_magnetic_atom": 30}]}, "structure": {"cell": {"a": 2.657, "c": 13.689}, "sites": [["Ni", "1a", 0, 0, 0], ["Ni", "2g", 0, 0, 0.2294], ["Ni", "2h", 0.5, 0.5, 0.1137], ["Ir", "1b", 0, 0, 0.5], ["Ir", "2h", 0.5, 0.5, 0.3585]], "relaxed_in": "r²SCAN", "starting_structure": "a calculated one from the Alexandria database"}, "ground_state": {"method": "r²SCAN", "program": "dft", "energy_above_hull_meV_per_atom": 75}, "notes_on_the_results": {"notes": ["By their coarse meshes of k-points, the list's energies can be several meV off.", "The polarisation is averaged over about 0.1 eV, and is negative since it favours the minority spin.", "This is the lowest state found from 31 collinear starts. The list's distances and energies, per Ni, are from rougher runs with fewer k-points, on the structure relaxed from parallel spins. With the two compared states relaxed and with the full k-points, the best other state lies 4.6 meV per Ni higher. The list leaves out further states, from +61 up."]}}